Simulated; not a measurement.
{"reaction": "Ir(iPr-amd)(CO)2 → Ir(CO)2 + iPr-amd", "what": "Loss of iPr-amd from dicarbonyl(N,N'-diisopropylacetamidinato)iridium as a radical, in the gas", "ligands": {"iPr-amd": "N,N'-diisopropylacetamidinato", "CO": "carbonyl"}, "about": "Each species is calculated as one uncharged molecule in vacuum, in its lowest form found, whatever its form in a real solid, liquid or vapour. Molecules are chosen to fill series, and some have never been made.", "series": ["Loss of X from Ir(CO)2X as a radical, in the gas"], "method": {"program": "The DFT code, in Gaussian basis sets, with all electrons and scalar relativity (X2C).", "structures": "Shapes, conformers and spins were searched with the learned potential OrbMol-v2. The lowest few of each spin were then relaxed in PBE0-D3(BJ), which also gave the harmonic vibrations. That used x2c-TZVPPall on C and H, and the energies' basis on other atoms.", "energies": "Single points on those structures, each with a search for lower electronic states, in x2c-TZVPPall (quadruple zeta from K on) with added diffuse functions, and with no counterpoise correction. Open shells are unrestricted, and so is a singlet where that lowers it. Each species has the spin that is lowest in ωB97M-V, which is the main method. ωB97M(2) is a double hybrid. Its second-order term can fail badly for a partly filled d shell, above all in the first row.", "CCSD(T)": "On restricted Hartree–Fock orbitals, in x2c-TZVPPall, plus MP2's change on going to x2c-QZVPPall with added diffuse functions. Hf to Hg instead have cc-pwCVTZ-PP and cc-pwCVQZ-PP, with core potentials. The valence is correlated, with any shells just under it, and the rest is frozen. It isn't extrapolated to a complete basis.", "thermal_terms": "An ideal gas at 1 bar, of rigid rotors with PBE0-D3(BJ)'s unscaled harmonic vibrations. The entropy of modes under about 100 cm⁻¹ is damped by Grimme's formula. Only one conformer counts, so entropies and free energies of floppy molecules are rough. All the methods share these terms, and the spin–orbit shift.", "charges_and_bond_orders": "Intrinsic charges and spin populations come from the DFT code's own form of intrinsic atomic orbitals, and bond orders are Wiberg–Mayer indices in similar orbitals.", "spin_orbit_coupling": "Its shift is that of self-consistent two-component PBE0, in a triple-zeta basis with spin–orbit core potentials on heavy atoms. A light degenerate radical has its first-order lowering instead, and a free F, Cl or Br atom has its hydride's shift plus that lowering (an atom's from the DFT code's built-in PBE atom)."}, "check_against_measurements": "This reaction counts as unchecked, as the check had too few cases like it. On 30 measured transition metals' bond enthalpies (nearly all to F, Cl or methyl, and none of them to Zr or Hf), ωB97M-V is off by a mean of 18 kJ/mol (4.8%), and passes the marks that were set beforehand.", "check_of_the_search": "Of 139 random reactions that were searched again, with 2.5 times the effort and other random starts, 0 of 263 species and 2 of 32 saddles came out over 4 kJ/mol lower. The largest fall in a barrier was 41 kJ/mol (13%). The reaction enthalpies moved by a mean of 0.1 kJ/mol (0.04%). That leaves out 1 whose repeat hadn't ended.", "doubts": ["Some of these results are doubtful; see the notes after them."], "products_less_reactants": {"enthalpy_at_298_K_kJ_per_mol": {"ωB97M-V": 413.6, "PBE0-D3(BJ)": 427.3, "r²SCAN-D4": 426.4, "ωB97M(2)": 458.1, "CCSD(T)": 441.1}, "agreement": "The 5 values agree on its sign. They span 45 kJ/mol, or 11% of ωB97M-V's.", "its_parts_kJ_per_mol": {"ωB97M-V electronic energy": 455.1, "spin–orbit shift": -29.4, "PBE0-D3(BJ) zero-point energy": -13.8, "heating to 298 K": 1.7}, "PBE0-D3(BJ)_entropy_at_298_K_J_per_mol_K": 192, "ωB97M-V_Gibbs_energy_at_1_bar_kJ_per_mol": {"298 K": 356, "500 K": 315, "700 K": 274}, "D3(BJ)_dispersion's_part_of_PBE0's_value_kJ_per_mol": 26.3}, "the_broken_bond_in_PBE0-D3(BJ)": {"ligand": "iPr-amd", "binds": "by 2 of its 2 possible donor atoms", "distances_Å": {"Ir–N": [2.07, 2.076]}, "sum_of_those_bonds'_orders": 0.81, "ligand's_intrinsic_charge_e": -0.3, "ligand's_Bader_charge_e": -0.38, "electronic_energy_to_part_the_unrelaxed_fragments_kJ_per_mol": 568, "their_relaxation_afterwards_kJ_per_mol": {"the rest": -57, "the ligand": -43}}, "ceilings_on_the_rate": {"method": "A rough ceiling, as no path was searched: the equilibrium constant, times the rate at which the two products would rejoin if every collision of hard spheres 5 Å across did so, and at most kT/h. A barrier to rejoining, a change of spin or the need to line up makes the real rate lower, perhaps by powers of ten. It's the forward rate alone, in the high-pressure limit, so a small molecule at a reactor's pressure can be far slower, and a surface far faster. The rates aren't checked against measurements, and an error of 10 kJ/mol changes one 8-fold at 300 °C. The methods share their entropies, whose error can be tenfold too, and isn't in the spread.", "200 °C": {"log10_of_the_rate_per_s": {"ωB97M-V": -25.8, "PBE0-D3(BJ)": -27.3, "r²SCAN-D4": -27.2, "ωB97M(2)": -30.7, "CCSD(T)": -28.8}, "spread_across_methods_in_powers_of_ten": 4.9, "in_ωB97M-V": {"set_by": "the products' parting", "ΔH_kJ_per_mol": 413, "log10_of_the_prefactor_of_exp(−ΔH/RT)_per_s": 19.8}}, "300 °C": {"log10_of_the_rate_per_s": {"ωB97M-V": -17.8, "PBE0-D3(BJ)": -19.1, "r²SCAN-D4": -19.0, "ωB97M(2)": -21.9, "CCSD(T)": -20.3}, "spread_across_methods_in_powers_of_ten": 4.1, "in_ωB97M-V": {"set_by": "the products' parting", "ΔH_kJ_per_mol": 413, "log10_of_the_prefactor_of_exp(−ΔH/RT)_per_s": 19.8}}, "400 °C": {"log10_of_the_rate_per_s": {"ωB97M-V": -12.2, "PBE0-D3(BJ)": -13.2, "r²SCAN-D4": -13.2, "ωB97M(2)": -15.6, "CCSD(T)": -14.3}, "spread_across_methods_in_powers_of_ten": 3.5, "in_ωB97M-V": {"set_by": "the products' parting", "ΔH_kJ_per_mol": 412, "log10_of_the_prefactor_of_exp(−ΔH/RT)_per_s": 19.8}}}, "species": [{"species": "Ir(iPr-amd)(CO)2", "name": "dicarbonyl(N,N'-diisopropylacetamidinato)iridium", "formula": "C10H17IrN2O2", "spin": "singlet", "spins_tried": ["singlet", "triplet"], "starts_relaxed": {"by the learned potential": 38, "by DFT, until clearly higher": 3}, "in_PBE0-D3(BJ)": {"bonds_to_the_centre": [{"ligand": "iPr-amd", "count": 1, "binds": "by 2 of its 2 possible donor atoms", "distances_Å": {"Ir–N": [2.07, 2.076]}, "sum_of_those_bonds'_orders": 0.81, "ligand's_intrinsic_charge_e": -0.3}, {"ligand": "CO", "count": 2, "distances_Å": {"Ir–C": 1.84}, "bond_order": 1.14, "relaxed_force_constant_N_per_m": 437, "ligand's_intrinsic_charge_e": -0.09}], "angles_degrees": {"C–Ir–C": [90], "C–Ir–N": [104, 166], "N–Ir–N": [63]}, "centre's_charge_e": {"intrinsic": 0.49, "Bader": 0.75}, "dipole_moment_D": 5.12, "highest_filled_level_eV": -5.89, "orbital_gap_eV": 4.55, "zero_point_energy_kJ_per_mol": 688.9, "entropy_at_298_K_J_per_mol_K": 584, "strongest_harmonic_infrared_bands_[cm⁻¹,km/mol]": [[1564, 306], [1587, 133], [2075, 1098], [2144, 750], [3134, 102]], "atoms_Å": "Ir 0.000 0.000 0.000; C 0.669 -3.340 -1.664; C -0.318 -3.233 -0.510; C -1.753 -3.225 -1.010; N -0.062 -2.051 0.273; C 0.542 -2.008 1.452; C 0.959 -3.210 2.229; N 0.709 -0.744 1.804; C 1.361 -0.228 2.980; C 0.467 0.795 3.663; C 2.715 0.370 2.623; H 0.578 -2.470 -2.318; H 0.479 -4.236 -2.260; H 1.697 -3.377 -1.298; H -0.188 -4.110 0.135; H -1.967 -4.125 -1.589; H -2.454 -3.169 -0.177; H -1.926 -2.360 -1.654; H 1.380 -2.942 3.193; H 0.103 -3.867 2.393; H 1.706 -3.777 1.670; H 1.525 -1.052 3.682; H 0.942 1.181 4.566; H 0.273 1.638 2.996; H -0.493 0.352 3.933; H 2.590 1.185 1.906; H 3.210 0.769 3.510; H 3.364 -0.380 2.168; C -0.691 0.239 -1.688; O -1.120 0.360 -2.743; C 0.242 1.818 0.148; O 0.410 2.945 0.262"}}, {"species": "Ir(CO)2", "name": "dicarbonyliridium", "formula": "C2IrO2", "spin": "doublet", "⟨S²⟩_in_ωB97M-V": 0.754, "starts_relaxed": {"by the learned potential": 16, "by DFT, until clearly higher": 6}, "in_PBE0-D3(BJ)": {"bonds_to_the_centre": [{"ligand": "CO", "count": 2, "distances_Å": {"Ir–C": 1.907}, "bond_order": 0.9, "relaxed_force_constant_N_per_m": 294, "ligand's_intrinsic_charge_e": -0.01}], "angles_degrees": {"C–Ir–C": [180]}, "centre's_charge_e": {"intrinsic": 0.02, "Bader": 0.24}, "centre's_intrinsic_spin_population": 1.06, "dipole_moment_D": 0.0, "highest_filled_level_eV": -6.59, "orbital_gap_eV": 3.29, "zero_point_energy_kJ_per_mol": 42.4, "entropy_at_298_K_J_per_mol_K": 309, "strongest_harmonic_infrared_bands_[cm⁻¹,km/mol]": [[419, 161], [2113, 2260]], "atoms_Å": "Ir 0.000 0.000 0.000; C -1.595 0.411 0.961; O -2.544 0.655 1.533; C 1.595 -0.411 -0.962; O 2.544 -0.655 -1.534"}}, {"species": "iPr-amd", "name": "the neutral radical of the N,N'-diisopropylacetamidinato ligand", "formula": "C8H17N2", "smiles": "CC([N]C(C)C)=NC(C)C", "spin": "doublet", "⟨S²⟩_in_ωB97M-V": 0.785}], "notes_on_the_results": {"doubts": ["ωB97M-V's reaction energy is 28 kJ/mol below CCSD(T)'s 483 (both electronic), so the main value is unsure.", "Ir(CO)2 has a degenerate ground state, whose spin–orbit lowering (about 42 kJ/mol to first order) is treated only roughly, and may be missed in part or wholly. Every method shares that error."]}, "run_times": ["search over shapes, conformers and spins, with the learned potential OrbMol-v2, 3 runs (5 to 32 atoms): 24 to 304 s each on 4 vCPUs (AMD EPYC).", "PBE0-D3(BJ) relaxations and vibrations, in the DFT code (32 atoms): 1,221 s on 16 vCPUs (AMD EPYC).", "single points in four functionals, with PBE0's charges and bond orders, in the DFT code (32 atoms): 311 s on 16 vCPUs (AMD EPYC).", "PBE0-D3(BJ) relaxations and vibrations, in the DFT code (5 atoms): 2,210 s on 4 vCPUs (AMD EPYC).", "single points in four functionals, with PBE0's charges and bond orders, in the DFT code (5 atoms): 365 s on 4 vCPUs (AMD EPYC).", "PBE0-D3(BJ) relaxations and vibrations, in the DFT code (27 atoms): 157 s on 8 vCPUs (AMD EPYC).", "single points in four functionals, with PBE0's charges and bond orders, in the DFT code (27 atoms): 99 s on 8 vCPUs (AMD EPYC).", "PBE0 single points without and with spin–orbit coupling, in the DFT code (32 atoms): 28 s on 16 vCPUs (AMD EPYC).", "CCSD(T) in a triple-zeta basis, and MP2 in a quadruple-zeta one, in the DFT code, 2 runs (27 to 32 atoms): 72 to 92 s each on one H200.", "PBE0 single points without and with spin–orbit coupling, in the DFT code (5 atoms): 34 s on 4 vCPUs (AMD EPYC).", "CCSD(T) in a triple-zeta basis, and MP2 in a quadruple-zeta one, in the DFT code (5 atoms): 175 s on 8 vCPUs (AMD EPYC).", "PBE0 single points without and with spin–orbit coupling, in the DFT code (27 atoms): 185 s on 8 vCPUs (AMD EPYC).", "PBE0-D3(BJ) single points of the two unrelaxed fragments, in the DFT code (27 atoms): 22 s on 8 vCPUs (AMD EPYC)."]}